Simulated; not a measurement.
{"series": "Loss of PF3 from Pd(PF3)ₙ as a neutral molecule, in the gas", "what_changes": "the number of ligands, n", "about": "These values are gathered from the members' own records, and the series may have further members that aren't given here. A pair of members is compared in the methods that have both. The methods disagree on it if two put it in opposite orders, each by more than any stated margin, and it's otherwise too close to tell if one is within that margin. Signs are counted likewise. A percentage is null where the mean size is within the margin. Agreement between methods doesn't show that they're right.", "quantities": [{"quantity": "the reaction's enthalpy at 298 K, in kJ/mol", "methods_and_checks": ["Single points, in Gaussian bases, on PBE0-D3(BJ) structures, with shared vibrational and spin–orbit terms. CCSD(T) is in a triple-zeta basis, with MP2's correction to quadruple zeta. A member may never have been made. The check that follows covers only the members that are marked as within it. On 25 measured binding enthalpies of neutral ligands (mostly CO on transition metals, and amines and ethers on group 13), ωB97M-V is off by a mean of 13 kJ/mol (12%), and misses the marks that were set beforehand."], "members": [{"member": "Pd(PF3)4", "ωB97M-V": 78.8, "PBE0-D3(BJ)": 87.6, "r²SCAN-D4": 97.1, "ωB97M(2)": 92.5, "CCSD(T)": 86.5}, {"member": "Pd(PF3)3", "ωB97M-V": 91.6, "PBE0-D3(BJ)": 101.3, "r²SCAN-D4": 109.3, "ωB97M(2)": 102.1, "CCSD(T)": 95.2}, {"member": "Pd(PF3)2", "ωB97M-V": 111.1, "PBE0-D3(BJ)": 127.0, "r²SCAN-D4": 139.7, "ωB97M(2)": 126.4, "CCSD(T)": 122.4}], "agreement": {"margin": 4.0, "all methods": {"on_each_member's_sign": {"agree": 3, "disagree": 0}, "on_each_pair's_order": {"agree": 3, "disagree": 0}}, "PBE0-D3(BJ) against ωB97M-V": {"on_each_member's_sign": {"agree": 3, "disagree": 0}, "on_each_pair's_order": {"agree": 3, "disagree": 0}, "mean_difference": 11.5, "mean_absolute_difference_as_percent_of_the_mean_size": 12.2, "mean_absolute_difference_in_changes_between_members_as_percent_of_their_mean_size": 22.0}, "r²SCAN-D4 against ωB97M-V": {"on_each_member's_sign": {"agree": 3, "disagree": 0}, "on_each_pair's_order": {"agree": 3, "disagree": 0}, "mean_difference": 21.5, "mean_absolute_difference_as_percent_of_the_mean_size": 22.9, "mean_absolute_difference_in_changes_between_members_as_percent_of_their_mean_size": 33.7}, "ωB97M(2) against ωB97M-V": {"on_each_member's_sign": {"agree": 3, "disagree": 0}, "on_each_pair's_order": {"agree": 3, "disagree": 0}, "mean_difference": 13.2, "mean_absolute_difference_as_percent_of_the_mean_size": 14.0, "mean_absolute_difference_in_changes_between_members_as_percent_of_their_mean_size": 14.9}, "CCSD(T) against ωB97M-V": {"on_each_member's_sign": {"agree": 3, "disagree": 0}, "on_each_pair's_order": {"agree": 3, "disagree": 0}, "mean_difference": 7.53, "mean_absolute_difference_as_percent_of_the_mean_size": 8.0, "mean_absolute_difference_in_changes_between_members_as_percent_of_their_mean_size": 23.8}}}, {"quantity": "the length of the bond that breaks, in Å", "methods_and_checks": ["Relaxed in PBE0-D3(BJ), in the DFT code. On 33 measured gas-phase bond lengths, PBE0-D3(BJ) is off by a mean of 0.009 Å (0.5%), and passes the marks that were set beforehand."], "members": [{"member": "Pd(PF3)4", "PBE0-D3(BJ)": 2.268}, {"member": "Pd(PF3)3", "PBE0-D3(BJ)": 2.248}, {"member": "Pd(PF3)2", "PBE0-D3(BJ)": 2.209}]}]}